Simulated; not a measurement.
{"formula": "Sr2Hf7O16", "space_group": "R-3", "property": "large polarons", "method": {"name": "r²SCAN, by Fröhlich's model and Feynman's solution of it, from the band masses, the Born charges and the vibrations at Γ", "program": "dft", "known_error": "In our tests on six simple semiconductors and halides, the electrons' coupling lay within 20% of the value that follows from measurements in five (listed by Devreese, arXiv:cond-mat/0004497) and was half of it in CuCl (whose measured phonon we took from memory), and holes, edges of d or f bands and compounds of Pb, Bi or Po weren't tested."}, "notes": ["Spin–orbit coupling is left out. Where an edge is made of the levels of Hf, other than s levels, it can change that carrier's mass severalfold, and the other values change with the mass.", "Masses are in electron masses, at the polar phonons' energy from each band edge, and α is the Fröhlich coupling. The model leaves out short-range forces, which can trap a carrier whatever its α.", "Here k is in the reciprocal vectors of the cell that is given.", "The remaining notes are on the crystal's structure and ground state.", "The gap in r²SCAN is typically 20 to 30% too narrow, by our tests."], "structure": {"cell": {"a": 6.376, "c": 26.664}, "sites": [["Sr", "6c", 0, 0, 0.3337], ["Hf", "3a", 0, 0, 0], ["Hf", "18f", 0.0022, 0.3703, 0.8848], ["O", "6c", 0, 0, 0.2362], ["O", "6c", 0, 0, 0.4296], ["O", "18f", 0.0053, 0.2785, 0.9574], ["O", "18f", 0.0129, 0.2864, 0.1367]], "relaxed_in": "r²SCAN", "starting_structure": "a calculated one from the Materials Project"}, "values": {"electron_frohlich_coupling": 4.46, "electron_polaron_binding_meV": 362, "electron_polaron_mass_m_e": null, "hole_frohlich_coupling": 5.02, "hole_polaron_binding_meV": 411, "hole_polaron_mass_m_e": null, "mean_longitudinal_polar_phonon_meV": 76}, "ground_state": {"method": "r²SCAN", "program": "dft", "energy_above_hull_meV_per_atom": 4, "magnetic_order": "none"}, "notes_on_the_results": {"notes": ["ε∞ is 4.23 and ε₀ is 17.9, and 1/ε∞ − 1/ε₀, as a mean over directions, is 0.180. The longitudinal polar modes that screen most lie between 65 and 90 meV.", "Electrons, at a point near k = (0.61, −0.32, 1.28): the conductivity mass is 3.1, and α uses ⟨√m⟩² = 3.4. Summed over the polar modes, α is 4.46, and with a mean phonon of 76 meV the length √(ħ/2mω) is 3.9 Å. The polaron is bound by 362 meV, and its mass is 13. With the band's anisotropy, the coupling adds to the polaron's mass, to first order, as α = 5.54 would in a round band. By direction and band, the masses run from about 1.7 to 19 or more, so one mass stands for them only roughly. The polaron's mass counts as no value, since at so strong a coupling it rises steeply with any error in α, and the carrier may trap itself.", "Holes, at the zone-boundary point k = (0, 0, 1.5): the conductivity mass is 4.3, and α uses ⟨√m⟩² = 4.3. Summed over the polar modes, α is 5.02, and with a mean phonon of 76 meV the length √(ħ/2mω) is 3.4 Å. The polaron is bound by 411 meV, and its mass is 22. With the band's anisotropy, the coupling adds to the polaron's mass, to first order, as α = 5.93 would in a round band. By direction and band, the masses run from about 2.7 to 16 or more, so one mass stands for them only roughly. The polaron's mass counts as no value, since at so strong a coupling it rises steeply with any error in α, and the carrier may trap itself.", "Each band within 0.12 eV of an edge is calculated out to 0.4 Å⁻¹ from it, and interpolated smoothly between the calculated directions. The conductivity mass is from the carriers' mean squared speed in those bands, by Boltzmann's weights. Their kT is set to two fifths of the phonons' energy, so that a parabolic band's current would be carried at that energy.", "For the coupling and the range of masses, a band is taken as a parabola in each direction, which understates α and the polaron's mass where it flattens further out. Where it doesn't reach the phonons' energy, the parabola is fitted where it comes nearest to that, and is rough. In the coupling, a split-off band counts by its Boltzmann factor at 300 K, or is left out if it's over 0.04 eV away and flat in some direction. A polaron's mass is the conductivity mass times the factor that Feynman's whole solution gives for the ellipsoid that best fits its band."]}, "run_times": {"this_property": ["r²SCAN DFPT Γ-point phonons, permittivity and Born charges with their ground state (25 atoms, 32 k-points, further k-points of its own for the field's response): 49 s on 16 vCPUs (AMD EPYC).", "r²SCAN single point with band energies, 2 runs (25 atoms, 32 k-points): 19 s (bands at 77 k-points) and 40 s (bands at 393 k-points) on 16 vCPUs (AMD EPYC).", "r²SCAN single point with band energies (25 atoms, 32 k-points, bands at 1 k-point): 12 s on 4 vCPUs (AMD EPYC).", "Together these used 30 vCPU-minutes."]}}